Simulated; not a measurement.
{"material": "amorphous Zr₀.₈La₀.₂O₁.₉ on monolayer WSe₂", "family": "amorphous insulators on monolayer channels", "design": {"channel": "WSe2", "host": "Zr", "guest": "La", "share": 0.2, "nitrogen": 0}, "what": "one periodic stack of amorphous Zr₀.₈La₀.₂O₁.₉ and monolayer WSe₂, with two interfaces", "formula": "La8W12Zr32H8O80Se24", "method": "A stack is periodic, with one perfect trigonal prismatic sheet of 12 formula units between the two faces of a film of the insulator. The film was melted and quenched alone by the learned potential PET-MAD, with every mass set to 25 u, and four hydrogens on each face, which extra anions balance (two H₂O in an oxide). Restraints kept it within 21 Å, the anions apart, and each hydrogen on an anion near its face. That potential, with D3's dispersion, laid the sheet on the film and set the stack's height. Then r²SCAN+rVV10 relaxed its atoms for up to about eight steps at Γ, and r²SCAN at one other k-point lined up the sheet and the film's middle by the potentials at their atoms. The insulator's edges are medians over 6 cells of the glass alone, which PET-MAD quenched and r²SCAN relaxed. They are from PBE0 with 1/ε∞ of exact exchange, in one snapshot of PET-MAD's zero-point and 300 K vibrations. The sheet is cut from the 2H crystal, as r²SCAN+rVV10 relaxes that. Its edges are the free sheet's in HSE06, each moved as spin–orbit coupling moves r²SCAN's. The code is our DFT code, but for the crystal, the spin–orbit shifts and the glass's ε∞, which are VASP's.", "check_against_measurements": {"summary": "This method failed its check, against 20 barriers for holes by photoemission on MoS₂ and WS₂ of one or more layers. A change of insulator was 1.31 eV off (root mean square), where 0.5 was allowed and predicting no change gives 1.28. The values were 1.0 eV off, and the worst, one each of TiO₂ and ZnO, 2.5 eV. Three changes of channel on silica were 0.95 eV off, against 0.57. Six conduction edges by internal photoemission were from 0.4 eV too low to 1.4 eV too high. These figures are from before hydrogen was tethered to the anions in the melt. The channel's gap, which the barrier for electrons subtracts, is unchecked, as are the density, the permittivity and the bonds.", "properties": {}}, "caveats": ["The barriers rest on the dipoles of the film's faces, which the potential and the assumed amount of hydrogen set, and the standard errors leave that out. The potential feels no long-range field, and nothing keeps a film unpolarised. So a stack's barriers are for the film's middle, between faces whose own can differ by 2 eV. An insulator that is grown on a sheet may meet it quite differently, and its screening of the sheet's gap isn't included.", "A stack has a gap if r²SCAN gives it over 0.3 eV at its one k-point. The others are averaged in, and the mean is unsound if they are the majority.", "By our own rule, a cell is partly crystallised if its cations' strongest Bragg peak is over half a perfect crystal's. Glassy ones have 0.15 to 0.4 of it, and some lie between.", "The hybrid's gaps of these glasses can miss those of real films by about 2 eV either way. Silica's is 9.9 eV against a measured 8.9 (Afanas'ev and Stesmans, 2000).", "The quick quench leaves defects in some films, such as molecules of water, or silicon with under four anions."], "this_stack": {"electron_barrier_ev": 2.262, "hole_barrier_ev": 1.682, "r2scan_gap_at_one_k_point_ev": 2.237}, "mean_of_all_stacks": {"electron_barrier_ev": 1.833, "hole_barrier_ev": 2.112, "percent_with_a_gap": 100.0}, "partly_crystallised": false, "strongest_bragg_peak_of_the_cations": 0.221, "closest_pair_across_without_hydrogen": {"atoms": "Se–O", "angstrom": 2.9}, "hydrogens_on_no_anion": 0, "oxygens_with_two_or_more_hydrogens": 1, "quench_ps": 13.8, "structure_from_learned_potential": {"lattice_angstrom": [[11.424, 0.0, 0.0], [-5.712, 9.894, 0.0], [0.0, 0.0, 25.359]], "sites_fractional": [["W", 0.1676, 0.6631, 0.0684], ["Se", 0.8339, 0.3286, 0.0023], ["Se", 0.8344, 0.3281, 0.1334], ["W", 0.3343, 0.9953, 0.0686], ["Se", 0.0012, 0.6618, 0.0027], ["Se", 0.0003, 0.6614, 0.134], ["W", 0.1678, 0.1615, 0.0679], ["Se", 0.8333, 0.8269, 0.0029], ["Se", 0.836, 0.8302, 0.1345], ["W", 0.3333, 0.4924, 0.0689], ["Se", 0.001, 0.1615, 0.002], ["Se", 0.0011, 0.162, 0.1332], ["W", 0.5008, 0.8293, 0.0692], ["Se", 0.1686, 0.4962, 0.0029], ["Se", 0.1668, 0.495, 0.1329], ["W", 0.4999, 0.3272, 0.0685], ["Se", 0.1677, 0.9942, 0.0026], ["Se", 0.1669, 0.9951, 0.1337], ["W", 0.6699, 0.6618, 0.0699], ["Se", 0.3345, 0.3282, 0.0027], ["Se", 0.3331, 0.3266, 0.1342], ["W", 0.8345, 0.9947, 0.068], ["Se", 0.502, 0.66, 0.0064], ["Se", 0.5005, 0.6613, 0.1347], ["W", 0.6673, 0.1617, 0.068], ["Se", 0.3351, 0.8291, 0.0035], ["Se", 0.3336, 0.8286, 0.1345], ["W", 0.8345, 0.4949, 0.0682], ["Se", 0.5003, 0.1613, 0.0027], ["Se", 0.5013, 0.1615, 0.134], ["W", 0.0007, 0.828, 0.0683], ["Se", 0.6672, 0.4951, 0.0032], ["Se", 0.6673, 0.493, 0.1338], ["W", 0.0001, 0.3279, 0.0675], ["Se", 0.6667, 0.9936, 0.0026], ["Se", 0.6688, 0.9962, 0.1337], ["O", 0.1309, 0.3893, 0.8465], ["O", 0.6775, 0.0547, 0.4125], ["O", 0.3854, 0.6897, 0.907], ["O", 0.4666, 0.419, 0.6857], ["O", 0.3179, 0.6014, 0.6306], ["Zr", 0.627, 0.4802, 0.633], ["Zr", 0.6713, 0.9574, 0.344], ["La", 0.3269, 0.9948, 0.4061], ["O", 0.0879, 0.7992, 0.4391], ["Zr", 0.0482, 0.3971, 0.7696], ["O", 0.2887, 0.4642, 0.437], ["Zr", 0.1249, 0.7686, 0.808], ["O", 0.1614, 0.2984, 0.3419], ["O", 0.9453, 0.469, 0.3382], ["O", 0.783, 0.4491, 0.6051], ["Zr", 0.8645, 0.725, 0.703], ["O", 0.4996, 0.1468, 0.4572], ["O", 0.9791, 0.194, 0.7694], ["Zr", 0.2764, 0.6021, 0.8438], ["O", 0.5748, 0.5417, 0.461], ["O", 0.5225, 0.0577, 0.5562], ["O", 0.8524, 0.4718, 0.4419], ["O", 0.8203, 0.7901, 0.4526], ["Zr", 0.5526, 0.3531, 0.4308], ["O", 0.3982, 0.1315, 0.7245], ["O", 0.1871, 0.7216, 0.8802], ["O", 0.3014, 0.2533, 0.5749], ["O", 0.6113, 0.8863, 0.6274], ["Zr", 0.8571, 0.7981, 0.8238], ["O", 0.5303, 0.7582, 0.3885], ["O", 0.2461, 0.0259, 0.5076], ["O", 0.6365, 0.5278, 0.3654], ["O", 0.0939, 0.2037, 0.4682], ["O", 0.5636, 0.5496, 0.5713], ["Zr", 0.1724, 0.857, 0.6567], ["Zr", 0.6726, 0.8836, 0.6995], ["O", 0.7376, 0.6539, 0.8737], ["O", 0.6701, 0.315, 0.3724], ["O", 0.9957, 0.6713, 0.6662], ["Zr", 0.3484, 0.2119, 0.6598], ["Zr", 0.0877, 0.8147, 0.5221], ["La", 0.0431, 0.1499, 0.852], ["O", 0.9978, 0.9199, 0.5459], ["Zr", 0.414, 0.9557, 0.749], ["O", 0.2652, 0.1826, 0.8768], ["O", 0.0033, 0.1679, 0.5721], ["O", 0.2316, 0.6961, 0.3762], ["O", 0.2796, 0.036, 0.6211], ["O", 0.7464, 0.4844, 0.257], ["Zr", 0.7972, 0.2656, 0.4105], ["O", 0.1503, 0.5952, 0.4701], ["O", 0.8998, 0.6513, 0.5286], ["O", 0.9286, 0.681, 0.778], ["O", 0.7408, 0.7036, 0.6439], ["O", 0.6846, 0.6308, 0.767], ["O", 0.6532, 0.9242, 0.2684], ["O", 0.1863, 0.7839, 0.58], ["Zr", 0.3094, 0.6492, 0.7049], ["O", 0.5176, 0.2774, 0.614], ["La", 0.7525, 0.7713, 0.5468], ["Zr", 0.5945, 0.0251, 0.4852], ["O", 0.3321, 0.7612, 0.7829], ["O", 0.2283, 0.4297, 0.5408], ["O", 0.7692, 0.2274, 0.4894], ["O", 0.0991, 0.5061, 0.6968], ["Zr", 0.7799, 0.4961, 0.3312], ["Zr", 0.3476, 0.6762, 0.4347], ["O", 0.4034, 0.8683, 0.4644], ["O", 0.6157, 0.3546, 0.5125], ["Zr", 0.6522, 0.686, 0.4051], ["O", 0.5062, 0.693, 0.7162], ["Zr", 0.4817, 0.5256, 0.7599], ["Zr", 0.823, 0.4468, 0.5251], ["Zr", 0.087, 0.3913, 0.4869], ["O", 0.4611, 0.6069, 0.8283], ["Zr", 0.0121, 0.3276, 0.3226], ["La", 0.4077, 0.7916, 0.5775], ["O", 0.2707, 0.4882, 0.7559], ["O", 0.048, 0.8724, 0.8469], ["O", 0.3443, 0.8373, 0.6751], ["O", 0.085, 0.5709, 0.8059], ["Zr", 0.0444, 0.6079, 0.4043], ["Zr", 0.338, 0.1631, 0.8013], ["O", 0.8341, 0.1668, 0.3379], ["O", 0.1281, 0.0382, 0.3919], ["O", 0.005, 0.3615, 0.4107], ["O", 0.8224, 0.9366, 0.8588], ["Zr", 0.0114, 0.0693, 0.7151], ["O", 0.1723, 0.2151, 0.675], ["Zr", 0.4141, 0.4748, 0.5163], ["O", 0.8451, 0.8799, 0.7468], ["O", 0.3924, 0.242, 0.3825], ["Zr", 0.2311, 0.2575, 0.4057], ["O", 0.1514, 0.1107, 0.7797], ["Zr", 0.438, 0.177, 0.54], ["O", 0.3831, 0.0221, 0.8194], ["Zr", 0.1295, 0.1255, 0.5342], ["O", 0.8638, 0.3797, 0.7501], ["O", 0.485, 0.9636, 0.3412], ["O", 0.1952, 0.8698, 0.7403], ["O", 0.0298, 0.9136, 0.6786], ["O", 0.851, 0.5051, 0.8861], ["O", 0.0301, 0.3512, 0.2469], ["O", 0.4449, 0.6691, 0.5052], ["O", 0.4856, 0.3593, 0.7961], ["La", 0.7807, 0.1148, 0.5949], ["Zr", 0.9596, 0.8616, 0.395], ["La", 0.1319, 0.3701, 0.6239], ["O", 0.5987, 0.9827, 0.737], ["O", 0.3732, 0.296, 0.4776], ["O", 0.9767, 0.4113, 0.5433], ["La", 0.5996, 0.7495, 0.8925], ["O", 0.8534, 0.0421, 0.6707], ["Zr", 0.8977, 0.4601, 0.6735], ["O", 0.9291, 0.6894, 0.3582], ["O", 0.7938, 0.8623, 0.3588], ["O", 0.9043, 0.3036, 0.644], ["O", 0.7471, 0.5005, 0.7005], ["La", 0.7344, 0.4579, 0.7944], ["O", 0.6837, 0.9376, 0.5237], ["H", 0.6559, 0.947, 0.2318], ["H", 0.4358, 0.9126, 0.3107], ["H", 0.713, 0.4832, 0.2221], ["H", 0.0741, 0.3883, 0.2139], ["H", 0.2752, 0.138, 0.9073], ["H", 0.2498, 0.7826, 0.9059], ["H", 0.9482, 0.5488, 0.8902], ["H", 0.8231, 0.5738, 0.893]]}, "structure_after_r2scan": {"lattice_angstrom": [[11.424, 0.0, 0.0], [-5.712, 9.894, 0.0], [0.0, 0.0, 25.359]], "sites_fractional": [["W", 0.1761, 0.6548, 0.0676], ["Se", 0.8423, 0.3207, 0.0011], ["Se", 0.8422, 0.32, 0.1338], ["W", 0.3426, 0.9871, 0.0682], ["Se", 0.0093, 0.6542, 0.0017], ["Se", 0.0087, 0.6534, 0.1337], ["W", 0.1761, 0.1541, 0.0675], ["Se", 0.842, 0.8197, 0.0018], ["Se", 0.8441, 0.822, 0.1346], ["W", 0.3405, 0.4844, 0.0683], ["Se", 0.0089, 0.1536, 0.0014], ["Se", 0.0091, 0.1542, 0.1333], ["W", 0.5079, 0.8205, 0.0685], ["Se", 0.1759, 0.4876, 0.0016], ["Se", 0.175, 0.4873, 0.1329], ["W", 0.5077, 0.32, 0.0677], ["Se", 0.176, 0.9864, 0.0019], ["Se", 0.1754, 0.9873, 0.1336], ["W", 0.6783, 0.6545, 0.0693], ["Se", 0.3421, 0.3205, 0.0014], ["Se", 0.3414, 0.3189, 0.1341], ["W", 0.8428, 0.9864, 0.0677], ["Se", 0.5096, 0.6512, 0.0055], ["Se", 0.5084, 0.6529, 0.1344], ["W", 0.6761, 0.1548, 0.0673], ["Se", 0.343, 0.8212, 0.0024], ["Se", 0.3417, 0.8205, 0.1344], ["W", 0.8429, 0.4863, 0.0676], ["Se", 0.5081, 0.1537, 0.0017], ["Se", 0.5098, 0.1543, 0.1336], ["W", 0.0086, 0.8202, 0.0678], ["Se", 0.6757, 0.4876, 0.0023], ["Se", 0.6756, 0.4854, 0.1333], ["W", 0.0079, 0.3203, 0.0674], ["Se", 0.675, 0.986, 0.0019], ["Se", 0.6763, 0.9883, 0.1332], ["O", 0.1312, 0.3937, 0.8467], ["O", 0.6778, 0.0592, 0.4129], ["O", 0.3821, 0.6748, 0.9103], ["O", 0.4613, 0.4193, 0.687], ["O", 0.3131, 0.6043, 0.6287], ["Zr", 0.6222, 0.4843, 0.635], ["Zr", 0.6636, 0.9542, 0.3456], ["La", 0.317, 0.988, 0.4087], ["O", 0.0789, 0.7983, 0.4435], ["Zr", 0.0482, 0.4036, 0.7699], ["O", 0.3178, 0.4726, 0.4282], ["Zr", 0.1325, 0.7781, 0.8071], ["O", 0.1541, 0.2909, 0.3376], ["O", 0.9438, 0.4674, 0.3443], ["O", 0.7739, 0.4473, 0.6077], ["Zr", 0.8653, 0.7291, 0.7042], ["O", 0.5007, 0.1464, 0.4573], ["O", 0.978, 0.2001, 0.7686], ["Zr", 0.2773, 0.6052, 0.844], ["O", 0.5798, 0.5406, 0.4646], ["O", 0.5288, 0.0662, 0.5567], ["O", 0.8594, 0.4761, 0.4452], ["O", 0.8146, 0.7931, 0.4542], ["Zr", 0.5506, 0.3536, 0.432], ["O", 0.3968, 0.1339, 0.7227], ["O", 0.2081, 0.7409, 0.8782], ["O", 0.2921, 0.2633, 0.5772], ["O", 0.6083, 0.8767, 0.6219], ["Zr", 0.8625, 0.8052, 0.8243], ["O", 0.5257, 0.7609, 0.3902], ["O", 0.2401, 0.0297, 0.5088], ["O", 0.6377, 0.5318, 0.3673], ["O", 0.0973, 0.2023, 0.4653], ["O", 0.5577, 0.5501, 0.5731], ["Zr", 0.169, 0.8613, 0.6555], ["Zr", 0.6706, 0.8727, 0.6937], ["O", 0.7416, 0.6583, 0.8733], ["O", 0.6722, 0.3225, 0.3742], ["O", 0.993, 0.6747, 0.6652], ["Zr", 0.3399, 0.2158, 0.6589], ["Zr", 0.0759, 0.8242, 0.5246], ["La", 0.0455, 0.1555, 0.8509], ["O", 0.991, 0.9335, 0.5487], ["Zr", 0.4154, 0.9592, 0.7449], ["O", 0.2627, 0.1752, 0.8762], ["O", 0.9967, 0.1945, 0.559], ["O", 0.2355, 0.7178, 0.3813], ["O", 0.2788, 0.0418, 0.6192], ["O", 0.7536, 0.491, 0.2577], ["Zr", 0.7976, 0.2677, 0.4102], ["O", 0.1431, 0.5718, 0.4662], ["O", 0.889, 0.6589, 0.5334], ["O", 0.9313, 0.6879, 0.7783], ["O", 0.7328, 0.711, 0.6485], ["O", 0.6833, 0.635, 0.7676], ["O", 0.6401, 0.9157, 0.2699], ["O", 0.1782, 0.7877, 0.5789], ["Zr", 0.3068, 0.653, 0.7039], ["O", 0.5097, 0.283, 0.6135], ["La", 0.7387, 0.7765, 0.5485], ["Zr", 0.5903, 0.025, 0.4842], ["O", 0.331, 0.7649, 0.7794], ["O", 0.2187, 0.4292, 0.5328], ["O", 0.7924, 0.2348, 0.4905], ["O", 0.098, 0.5109, 0.6968], ["Zr", 0.7811, 0.502, 0.3332], ["Zr", 0.3415, 0.6684, 0.4363], ["O", 0.4003, 0.8654, 0.4702], ["O", 0.6179, 0.3513, 0.5135], ["Zr", 0.6441, 0.6844, 0.4082], ["O", 0.5003, 0.6884, 0.7129], ["Zr", 0.4797, 0.5294, 0.7597], ["Zr", 0.8222, 0.4582, 0.5279], ["Zr", 0.0459, 0.3589, 0.4922], ["O", 0.4659, 0.6229, 0.8259], ["Zr", 0.0051, 0.3232, 0.3227], ["La", 0.3996, 0.7949, 0.5753], ["O", 0.2696, 0.4947, 0.7573], ["O", 0.0535, 0.8796, 0.8469], ["O", 0.3421, 0.8407, 0.6723], ["O", 0.0858, 0.577, 0.8086], ["Zr", 0.0453, 0.6151, 0.4073], ["Zr", 0.3365, 0.1634, 0.7993], ["O", 0.8243, 0.1651, 0.335], ["O", 0.1263, 0.0349, 0.3914], ["O", 0.9988, 0.3381, 0.4114], ["O", 0.827, 0.9416, 0.8603], ["Zr", 0.006, 0.0737, 0.714], ["O", 0.1622, 0.2187, 0.6723], ["Zr", 0.4104, 0.4737, 0.5166], ["O", 0.8455, 0.8843, 0.7474], ["O", 0.3921, 0.2477, 0.3836], ["Zr", 0.2324, 0.2669, 0.403], ["O", 0.1519, 0.1158, 0.7769], ["Zr", 0.4374, 0.1796, 0.5411], ["O", 0.3761, 0.0172, 0.8165], ["Zr", 0.1301, 0.1339, 0.533], ["O", 0.8641, 0.3879, 0.7516], ["O", 0.4788, 0.9647, 0.3441], ["O", 0.195, 0.8731, 0.7382], ["O", 0.0292, 0.9184, 0.6786], ["O", 0.8483, 0.4993, 0.8872], ["O", 0.0296, 0.3683, 0.2472], ["O", 0.4478, 0.6702, 0.505], ["O", 0.4825, 0.362, 0.7963], ["La", 0.7735, 0.12, 0.5943], ["Zr", 0.9528, 0.8641, 0.3953], ["La", 0.1297, 0.3798, 0.6206], ["O", 0.5951, 0.9748, 0.7305], ["O", 0.3746, 0.2931, 0.4815], ["O", 0.9772, 0.4309, 0.5505], ["La", 0.6016, 0.7502, 0.8921], ["O", 0.8504, 0.0366, 0.666], ["Zr", 0.8951, 0.4633, 0.674], ["O", 0.9297, 0.6934, 0.3593], ["O", 0.7857, 0.8603, 0.3601], ["O", 0.9, 0.3029, 0.647], ["O", 0.7461, 0.5062, 0.7017], ["La", 0.7324, 0.4643, 0.7958], ["O", 0.6848, 0.9448, 0.5221], ["H", 0.631, 0.9519, 0.2371], ["H", 0.4206, 0.8984, 0.3185], ["H", 0.6876, 0.4714, 0.2306], ["H", 0.1012, 0.4118, 0.222], ["H", 0.2484, 0.1002, 0.8984], ["H", 0.2771, 0.8067, 0.901], ["H", 0.9459, 0.541, 0.8855], ["H", 0.8264, 0.5716, 0.8948]]}, "definitions": "The barrier for holes is the channel's valence edge less the insulator's, and that for electrons is the insulator's conduction edge less the channel's. By our own rule, the glass's valence edge passes over one filled level for every 20 anions, which in oxides usually puts it 0.2 to 0.7 eV under the highest, and with nitrogen can put it further. Its conduction edge passes over up to as many empty levels that are spread over fewer than ten atoms.", "run_times": ["r²SCAN and HSE06 on the channel in our DFT code, 2 runs (3 to 12 atoms): 24 to 45 s each on 16 vCPUs (AMD EPYC, Intel Xeon).", "melt, quench and vibrations of the glass with PET-MAD, 6 runs (87 atoms): 1,608 to 2,473 s each on 4 vCPUs (AMD EPYC).", "r²SCAN relaxation of the glass in our DFT code, 6 runs (87 atoms): 138 to 310 s each on 16 vCPUs (AMD EPYC, Intel Xeon).", "levels of the glass in our DFT code, once with HSE06 and twice with dielectric-dependent PBE0, 6 runs (87 atoms): 218 to 367 s each on 16 vCPUs (AMD EPYC, Intel Xeon).", "melt and quench of the film with PET-MAD, 16 runs (128 atoms): 1,091 to 3,009 s each on 4 vCPUs (AMD EPYC, Intel Xeon).", "relaxation of the sheet on the film with PET-MAD and D3, 16 runs (164 atoms): 235 to 775 s each on 4 vCPUs (AMD EPYC, Intel Xeon).", "r²SCAN+rVV10 relaxation of the stack in our DFT code, 16 runs (164 atoms): 88 to 210 s each on 16 vCPUs (AMD EPYC, Intel Xeon)."]}